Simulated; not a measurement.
{"material": "amorphous Hf₀.₆Al₀.₄O₁.₈ on Si", "family": "amorphous insulators on silicon, germanium and other cubic channels", "design": {"channel": "Si", "host": "Hf", "guest": "Al", "share": 0.4, "nitrogen": 0}, "what": "one periodic stack of amorphous Hf₀.₆Al₀.₄O₁.₈ and Si(001), with two interfaces", "formula": "Al16Hf24O88Si88", "method": "A stack is periodic, with two abrupt interfaces on Si(001), and has no native oxide, interlayer, hydrogen or fixed charge. The insulator has just enough extra anions to take the electrons of the faces' cut bonds. The insulator was melted and quenched between the faces by the learned potential PET-MAD, with every mass set to 25 u, under restraints that keep the channel whole, its back bonds free of anions, the anions apart and the film unpolarised. Then r²SCAN relaxed it for up to about eight steps at one k-point, with the channel's inner planes held, and lined up the two sides by the potentials at their atoms. The insulator's edges are medians over 6 cells of the glass alone, which PET-MAD quenched and r²SCAN relaxed. They are from PBE0 with 1/ε∞ of exact exchange, in one snapshot of PET-MAD's zero-point and 300 K vibrations. The channel's edges are HSE06's at r²SCAN's lattice, with the valence edge raised as spin–orbit coupling raises r²SCAN's. The code is our DFT code, but for the channel's lattice and spin–orbit shift and the glass's ε∞, which are VASP's.", "check_against_measurements": {"summary": "This method failed its check, against internal photoemission from one group on 12 channels and photoemission from seven groups on silicon. Between channels, a change in the insulator's conduction edge over the channel's valence edge was 0.68 eV off (root mean square), where 0.5 was allowed and predicting no change gives 0.70. A change of insulator was 0.69 eV off for electrons, against 0.64, and 0.87 for holes, against 0.92. Without silica, both were about twice as far off as predicting no change. Against internal photoemission, the conduction edges of insulators other than silica lay 0.5 eV too low on silicon, on average, and 0.5 eV too high on germanium. Barriers for holes were 0.7 eV too high on average, and Al₂O₃'s and HfO₂'s on silicon 0.9 to 2.3 eV too high. Nine of the alloy channels weren't compared, SiGe among them. The channel's gap, which the barrier for electrons subtracts, is unchecked, as are the density, the permittivity and the bonds.", "properties": {}}, "caveats": ["The potential feels no long-range field, and it sets where the ions near the interface end up, and so the interface's dipole. Melting eight pairs again in r²SCAN moved their mean barriers by up to 0.7 eV, and the standard errors leave that out.", "A stack has a gap if r²SCAN gives it over 0.3 eV at its one k-point. The others are averaged in, and the mean is unsound if they are the majority.", "By our own rule, a cell is partly crystallised if its cations' strongest Bragg peak is over half a perfect crystal's. Glassy ones have 0.15 to 0.4 of it, and some lie between.", "The hybrid's gaps of these glasses can miss those of real films by about 2 eV either way. Silica's is 9.9 eV against a measured 8.9 (Afanas'ev and Stesmans, 2000)."], "against_photoemission": "This very pair wasn't compared. In the check's Al₂Hf₂O₇ on Si, the insulator's conduction edge over the channel's valence edge is 0.76 eV below one group's measured value, and the barrier for holes is 1.77 eV above one group's measured value. This design may miss by another amount.", "this_stack": {"electron_barrier_ev": 1.196, "hole_barrier_ev": 4.269, "r2scan_gap_at_one_k_point_ev": 1.164}, "mean_of_all_stacks": {"electron_barrier_ev": 1.325, "hole_barrier_ev": 4.142, "percent_with_a_gap": 100.0}, "partly_crystallised": false, "strongest_bragg_peak_of_the_cations": 0.248, "mean_atom_of_the_channel_faces": {"bonds_to_insulator_anions": 2.0, "bonds_to_insulator_cations": 0.0, "bonds_along_the_face": 0.0, "share_with_under_four_bonds": 0.0}, "largest_force_left_ev_angstrom": 0.065, "quench_ps": 13.8, "structure_from_learned_potential": {"lattice_angstrom": [[10.88, 0.0, 0.0], [0.0, 10.88, 0.0], [0.0, 0.0, 30.675]], "sites_fractional": [["Si", 0.0151, 0.0001, 0.4447], ["Si", 0.2184, 0.2083, 0.441], ["Si", 0.0152, 0.5129, 0.4452], ["Si", 0.2307, 0.7189, 0.4456], ["Si", 0.5004, 0.0206, 0.441], ["Si", 0.7126, 0.2204, 0.4429], ["Si", 0.5133, 0.5255, 0.4488], ["Si", 0.7036, 0.7497, 0.4543], ["Si", 0.1166, 0.3662, 0.4007], ["Si", 0.3663, 0.1232, 0.3946], ["Si", 0.1272, 0.867, 0.4002], ["Si", 0.3736, 0.6199, 0.4], ["Si", 0.6149, 0.375, 0.4024], ["Si", 0.8678, 0.1146, 0.4023], ["Si", 0.6139, 0.8755, 0.4], ["Si", 0.8627, 0.632, 0.408], ["Si", 0.9913, 0.2441, 0.356], ["Si", 0.2462, 0.9918, 0.3535], ["Si", 0.9929, 0.7455, 0.3576], ["Si", 0.2467, 0.4926, 0.3562], ["Si", 0.4958, 0.253, 0.3546], ["Si", 0.7468, 0.994, 0.3555], ["Si", 0.495, 0.7476, 0.3551], ["Si", 0.7482, 0.5012, 0.3588], ["Si", 0.125, 0.125, 0.3103], ["Si", 0.375, 0.375, 0.3103], ["Si", 0.125, 0.625, 0.3103], ["Si", 0.375, 0.875, 0.3103], ["Si", 0.625, 0.125, 0.3103], ["Si", 0.875, 0.375, 0.3103], ["Si", 0.625, 0.625, 0.3103], ["Si", 0.875, 0.875, 0.3103], ["Si", 0.0, 0.0, 0.266], ["Si", 0.25, 0.25, 0.266], ["Si", 0.0, 0.5, 0.266], ["Si", 0.25, 0.75, 0.266], ["Si", 0.5, 0.0, 0.266], ["Si", 0.75, 0.25, 0.266], ["Si", 0.5, 0.5, 0.266], ["Si", 0.75, 0.75, 0.266], ["Si", 0.125, 0.375, 0.2217], ["Si", 0.375, 0.125, 0.2217], ["Si", 0.125, 0.875, 0.2217], ["Si", 0.375, 0.625, 0.2217], ["Si", 0.625, 0.375, 0.2217], ["Si", 0.875, 0.125, 0.2217], ["Si", 0.625, 0.875, 0.2217], ["Si", 0.875, 0.625, 0.2217], ["Si", 0.0, 0.25, 0.1773], ["Si", 0.25, 0.0, 0.1773], ["Si", 0.0, 0.75, 0.1773], ["Si", 0.25, 0.5, 0.1773], ["Si", 0.5, 0.25, 0.1773], ["Si", 0.75, 0.0, 0.1773], ["Si", 0.5, 0.75, 0.1773], ["Si", 0.75, 0.5, 0.1773], ["Si", 0.125, 0.125, 0.133], ["Si", 0.375, 0.375, 0.133], ["Si", 0.125, 0.625, 0.133], ["Si", 0.375, 0.875, 0.133], ["Si", 0.625, 0.125, 0.133], ["Si", 0.875, 0.375, 0.133], ["Si", 0.625, 0.625, 0.133], ["Si", 0.875, 0.875, 0.133], ["Si", 0.0041, 0.997, 0.0878], ["Si", 0.2494, 0.2503, 0.0876], ["Si", 0.0033, 0.4952, 0.0885], ["Si", 0.2506, 0.753, 0.087], ["Si", 0.5066, 0.9933, 0.0897], ["Si", 0.7497, 0.249, 0.0914], ["Si", 0.4967, 0.5034, 0.0876], ["Si", 0.7517, 0.7471, 0.0872], ["Si", 0.126, 0.3732, 0.0408], ["Si", 0.3798, 0.1188, 0.0486], ["Si", 0.1279, 0.8783, 0.0401], ["Si", 0.3764, 0.6303, 0.041], ["Si", 0.6222, 0.369, 0.048], ["Si", 0.8753, 0.1263, 0.0481], ["Si", 0.6287, 0.8712, 0.0418], ["Si", 0.8782, 0.619, 0.0443], ["Si", 0.9732, 0.2633, 0.0005], ["Si", 0.2784, 0.9933, 0.9982], ["Si", 0.0199, 0.7255, 0.9999], ["Si", 0.2313, 0.5225, 0.9982], ["Si", 0.5236, 0.2193, 0.0051], ["Si", 0.739, 0.0211, 0.0021], ["Si", 0.4806, 0.7783, 0.9952], ["Si", 0.7653, 0.4688, 0.0054], ["Hf", 0.8377, 0.2744, 0.5414], ["O", 0.8403, 0.2706, 0.7734], ["Hf", 0.3198, 0.5183, 0.6462], ["O", 0.3091, 0.0752, 0.5698], ["O", 0.3882, 0.7705, 0.5701], ["O", 0.3517, 0.6802, 0.6655], ["O", 0.4682, 0.3898, 0.657], ["O", 0.1746, 0.0867, 0.8405], ["O", 0.4127, 0.0868, 0.8748], ["O", 0.424, 0.5922, 0.88], ["O", 0.7986, 0.2318, 0.8974], ["O", 0.9656, 0.9199, 0.4853], ["Al", 0.8857, 0.1159, 0.9243], ["O", 0.6472, 0.5477, 0.8786], ["O", 0.7466, 0.118, 0.5441], ["Hf", 0.5324, 0.4452, 0.838], ["Hf", 0.3057, 0.6728, 0.8358], ["Al", 0.9185, 0.1699, 0.739], ["O", 0.9439, 0.5067, 0.7351], ["Hf", 0.34, 0.2004, 0.916], ["O", 0.0252, 0.6867, 0.5405], ["O", 0.1354, 0.6083, 0.7985], ["O", 0.8808, 0.8821, 0.5706], ["O", 0.8632, 0.8895, 0.8021], ["O", 0.8617, 0.6154, 0.8185], ["Al", 0.9985, 0.199, 0.6445], ["O", 0.6763, 0.3819, 0.5832], ["Al", 0.6529, 0.6859, 0.7627], ["O", 0.0003, 0.0431, 0.7624], ["O", 0.9974, 0.1885, 0.9556], ["O", 0.6107, 0.6324, 0.4645], ["O", 0.8207, 0.071, 0.7072], ["Hf", 0.7705, 0.4251, 0.9073], ["Al", 0.005, 0.8436, 0.5338], ["O", 0.6483, 0.7319, 0.8182], ["O", 0.4423, 0.2827, 0.5554], ["Hf", 0.5535, 0.145, 0.7763], ["O", 0.9134, 0.4281, 0.5747], ["O", 0.5231, 0.9867, 0.5577], ["O", 0.6642, 0.5155, 0.7602], ["Hf", 0.1097, 0.2722, 0.8357], ["O", 0.867, 0.3667, 0.9856], ["O", 0.633, 0.1233, 0.991], ["O", 0.175, 0.8531, 0.8156], ["Al", 0.8844, 0.9358, 0.6244], ["O", 0.4121, 0.8172, 0.854], ["O", 0.9507, 0.7809, 0.9584], ["Hf", 0.7968, 0.4403, 0.6274], ["O", 0.7333, 0.998, 0.6238], ["O", 0.3745, 0.8821, 0.9855], ["O", 0.1875, 0.4631, 0.6976], ["Hf", 0.3301, 0.98, 0.8332], ["O", 0.8057, 0.9942, 0.9543], ["Al", 0.1447, 0.7539, 0.7698], ["O", 0.7736, 0.2966, 0.4829], ["O", 0.458, 0.2541, 0.9597], ["Hf", 0.5718, 0.72, 0.8854], ["O", 0.9981, 0.1902, 0.5394], ["Hf", 0.2521, 0.487, 0.7602], ["Hf", 0.3397, 0.6088, 0.5483], ["Al", 0.8068, 0.7648, 0.8355], ["O", 0.551, 0.187, 0.619], ["O", 0.582, 0.188, 0.7139], ["O", 0.2969, 0.2434, 0.4836], ["O", 0.1248, 0.6242, 0.985], ["Hf", 0.5596, 0.3872, 0.7158], ["O", 0.988, 0.4143, 0.8292], ["Hf", 0.7042, 0.9509, 0.5504], ["O", 0.7223, 0.3709, 0.8379], ["O", 0.4128, 0.0339, 0.7814], ["O", 0.7434, 0.8032, 0.8898], ["O", 0.6847, 0.1131, 0.8166], ["Al", 0.4103, 0.6834, 0.7174], ["O", 0.1236, 0.6161, 0.4534], ["Al", 0.7957, 0.217, 0.8352], ["O", 0.2072, 0.5735, 0.5969], ["Hf", 0.0134, 0.5903, 0.8594], ["O", 0.4433, 0.4861, 0.4951], ["O", 0.9675, 0.5061, 0.6538], ["O", 0.9459, 0.9933, 0.8924], ["O", 0.0329, 0.7853, 0.7332], ["O", 0.4175, 0.9597, 0.479], ["O", 0.5403, 0.7507, 0.7331], ["Al", 0.0321, 0.4218, 0.6963], ["O", 0.9213, 0.5152, 0.9069], ["Al", 0.3097, 0.4704, 0.8995], ["O", 0.984, 0.4571, 0.493], ["O", 0.4124, 0.5127, 0.7238], ["Al", 0.5212, 0.3611, 0.5998], ["O", 0.1432, 0.9242, 0.5487], ["O", 0.8976, 0.8337, 0.6682], ["O", 0.5363, 0.7441, 0.9476], ["Hf", 0.3368, 0.9077, 0.5346], ["O", 0.2291, 0.4568, 0.5276], ["O", 0.7119, 0.3544, 0.6799], ["Hf", 0.6968, 0.1568, 0.6574], ["O", 0.4367, 0.5063, 0.5898], ["O", 0.8482, 0.2401, 0.6274], ["Al", 0.3536, 0.3581, 0.5146], ["Al", 0.4617, 0.1287, 0.5749], ["O", 0.2953, 0.7082, 0.7577], ["O", 0.6073, 0.1181, 0.4594], ["Hf", 0.8365, 0.4561, 0.7859], ["Hf", 0.8905, 0.9031, 0.7352], ["O", 0.1296, 0.2434, 0.6171], ["O", 0.4345, 0.3584, 0.8806], ["O", 0.0079, 0.043, 0.6264], ["O", 0.694, 0.4973, 0.96], ["O", 0.1956, 0.5825, 0.8789], ["Hf", 0.0136, 0.9795, 0.8309], ["O", 0.515, 0.323, 0.7819], ["O", 0.7482, 0.6015, 0.6542], ["O", 0.2946, 0.4657, 0.9553], ["O", 0.1197, 0.1041, 0.4587], ["O", 0.38, 0.5225, 0.8072], ["Hf", 0.1226, 0.1052, 0.5736], ["Hf", 0.0599, 0.5168, 0.5495], ["O", 0.7113, 0.8316, 0.4993], ["O", 0.2101, 0.3227, 0.8877], ["O", 0.2835, 0.7432, 0.4958], ["O", 0.1984, 0.3287, 0.7834], ["O", 0.0018, 0.2599, 0.6994], ["Hf", 0.8865, 0.6554, 0.6878], ["Al", 0.8811, 0.8556, 0.9162], ["O", 0.9541, 0.1622, 0.8365], ["O", 0.9646, 0.7739, 0.8668], ["O", 0.7915, 0.7368, 0.7379], ["O", 0.2567, 0.0781, 0.9548]]}, "structure_after_r2scan": {"lattice_angstrom": [[10.88, 0.0, 0.0], [0.0, 10.88, 0.0], [0.0, 0.0, 30.675]], "sites_fractional": [["Si", 0.022, 0.0075, 0.4423], ["Si", 0.2267, 0.2166, 0.4385], ["Si", 0.0198, 0.5131, 0.445], ["Si", 0.2316, 0.7215, 0.4449], ["Si", 0.509, 0.0283, 0.4387], ["Si", 0.7192, 0.2267, 0.439], ["Si", 0.5199, 0.535, 0.4471], ["Si", 0.7129, 0.7567, 0.452], ["Si", 0.1202, 0.371, 0.3996], ["Si", 0.3718, 0.1276, 0.3932], ["Si", 0.1296, 0.8689, 0.3996], ["Si", 0.376, 0.6251, 0.3997], ["Si", 0.6164, 0.3806, 0.4011], ["Si", 0.8717, 0.1174, 0.4004], ["Si", 0.6186, 0.8794, 0.399], ["Si", 0.8673, 0.6338, 0.4085], ["Si", 0.9949, 0.2466, 0.3552], ["Si", 0.2492, 0.9943, 0.3532], ["Si", 0.9954, 0.7464, 0.3572], ["Si", 0.2498, 0.4963, 0.3555], ["Si", 0.4992, 0.2564, 0.3534], ["Si", 0.7497, 0.9967, 0.3543], ["Si", 0.4981, 0.751, 0.3545], ["Si", 0.7512, 0.5044, 0.3581], ["Si", 0.125, 0.125, 0.3103], ["Si", 0.375, 0.375, 0.3103], ["Si", 0.125, 0.625, 0.3103], ["Si", 0.375, 0.875, 0.3103], ["Si", 0.625, 0.125, 0.3103], ["Si", 0.875, 0.375, 0.3103], ["Si", 0.625, 0.625, 0.3103], ["Si", 0.875, 0.875, 0.3103], ["Si", 0.0, 0.0, 0.266], ["Si", 0.25, 0.25, 0.266], ["Si", 0.0, 0.5, 0.266], ["Si", 0.25, 0.75, 0.266], ["Si", 0.5, 0.0, 0.266], ["Si", 0.75, 0.25, 0.266], ["Si", 0.5, 0.5, 0.266], ["Si", 0.75, 0.75, 0.266], ["Si", 0.125, 0.375, 0.2217], ["Si", 0.375, 0.125, 0.2217], ["Si", 0.125, 0.875, 0.2217], ["Si", 0.375, 0.625, 0.2217], ["Si", 0.625, 0.375, 0.2217], ["Si", 0.875, 0.125, 0.2217], ["Si", 0.625, 0.875, 0.2217], ["Si", 0.875, 0.625, 0.2217], ["Si", 0.0, 0.25, 0.1773], ["Si", 0.25, 0.0, 0.1773], ["Si", 0.0, 0.75, 0.1773], ["Si", 0.25, 0.5, 0.1773], ["Si", 0.5, 0.25, 0.1773], ["Si", 0.75, 0.0, 0.1773], ["Si", 0.5, 0.75, 0.1773], ["Si", 0.75, 0.5, 0.1773], ["Si", 0.125, 0.125, 0.133], ["Si", 0.375, 0.375, 0.133], ["Si", 0.125, 0.625, 0.133], ["Si", 0.375, 0.875, 0.133], ["Si", 0.625, 0.125, 0.133], ["Si", 0.875, 0.375, 0.133], ["Si", 0.625, 0.625, 0.133], ["Si", 0.875, 0.875, 0.133], ["Si", 0.0034, 0.9983, 0.0876], ["Si", 0.2492, 0.2513, 0.0875], ["Si", 0.0023, 0.4968, 0.0882], ["Si", 0.2509, 0.7538, 0.0866], ["Si", 0.5063, 0.9946, 0.0896], ["Si", 0.7492, 0.2497, 0.0912], ["Si", 0.4964, 0.5044, 0.0875], ["Si", 0.7518, 0.7481, 0.087], ["Si", 0.1265, 0.3761, 0.0403], ["Si", 0.3815, 0.1221, 0.0482], ["Si", 0.1286, 0.881, 0.0396], ["Si", 0.3782, 0.6328, 0.04], ["Si", 0.6231, 0.3719, 0.0475], ["Si", 0.8763, 0.1293, 0.0472], ["Si", 0.6303, 0.8747, 0.0411], ["Si", 0.8798, 0.623, 0.0433], ["Si", 0.9727, 0.269, 1.0], ["Si", 0.2802, 0.9961, 0.9986], ["Si", 0.0227, 0.7287, 0.9987], ["Si", 0.2317, 0.5261, 0.9978], ["Si", 0.5263, 0.2219, 0.0049], ["Si", 0.7397, 0.0261, 0.0014], ["Si", 0.481, 0.7842, 0.995], ["Si", 0.7662, 0.4734, 0.0052], ["Hf", 0.8849, 0.2929, 0.5292], ["O", 0.8473, 0.283, 0.7716], ["Hf", 0.3262, 0.531, 0.6446], ["O", 0.3285, 0.0816, 0.5702], ["O", 0.4121, 0.7799, 0.5658], ["O", 0.3634, 0.6919, 0.6629], ["O", 0.4703, 0.3988, 0.6562], ["O", 0.1788, 0.0965, 0.8374], ["O", 0.4103, 0.0968, 0.8776], ["O", 0.4269, 0.6022, 0.8802], ["O", 0.8029, 0.24, 0.8961], ["O", 0.976, 0.9337, 0.4851], ["Al", 0.8879, 0.1241, 0.9241], ["O", 0.6508, 0.5567, 0.8784], ["O", 0.7913, 0.1358, 0.538], ["Hf", 0.5362, 0.4551, 0.8378], ["Hf", 0.3117, 0.6849, 0.8362], ["Al", 0.9268, 0.1811, 0.7379], ["O", 0.9495, 0.5174, 0.7334], ["Hf", 0.3365, 0.2105, 0.9188], ["O", 0.0322, 0.6968, 0.538], ["O", 0.1448, 0.6195, 0.7975], ["O", 0.8952, 0.8931, 0.5692], ["O", 0.8686, 0.9, 0.8005], ["O", 0.8693, 0.627, 0.8169], ["Al", 0.011, 0.2112, 0.6439], ["O", 0.6766, 0.4119, 0.5841], ["Al", 0.6613, 0.6968, 0.7611], ["O", 0.0065, 0.0536, 0.7614], ["O", 0.0005, 0.1963, 0.9547], ["O", 0.6174, 0.6413, 0.4633], ["O", 0.83, 0.0829, 0.7054], ["Hf", 0.7731, 0.4327, 0.908], ["Al", 0.0185, 0.8557, 0.5325], ["O", 0.6555, 0.7407, 0.8166], ["O", 0.4491, 0.2951, 0.5543], ["Hf", 0.5594, 0.1578, 0.7747], ["O", 0.9271, 0.4343, 0.5727], ["O", 0.5482, 0.0072, 0.5528], ["O", 0.6745, 0.5271, 0.7573], ["Hf", 0.1161, 0.2821, 0.8341], ["O", 0.8658, 0.3712, 0.9834], ["O", 0.6342, 0.1271, 0.9879], ["O", 0.1852, 0.8611, 0.8155], ["Al", 0.8957, 0.9497, 0.6226], ["O", 0.4206, 0.8281, 0.8536], ["O", 0.9561, 0.785, 0.9565], ["Hf", 0.8055, 0.4496, 0.6246], ["O", 0.7479, 0.0173, 0.6197], ["O", 0.3751, 0.8868, 0.9826], ["O", 0.196, 0.4774, 0.6968], ["Hf", 0.337, 0.9921, 0.834], ["O", 0.8088, 0.9996, 0.9533], ["Al", 0.1538, 0.7653, 0.7689], ["O", 0.788, 0.3086, 0.476], ["O", 0.4609, 0.2629, 0.9595], ["Hf", 0.5777, 0.73, 0.8856], ["O", 0.041, 0.2045, 0.5337], ["Hf", 0.2625, 0.5024, 0.7591], ["Hf", 0.3533, 0.62, 0.5456], ["Al", 0.8126, 0.7755, 0.8344], ["O", 0.5652, 0.2029, 0.6166], ["O", 0.5898, 0.1992, 0.7123], ["O", 0.3054, 0.254, 0.4811], ["O", 0.1271, 0.6278, 0.9825], ["Hf", 0.5675, 0.3979, 0.714], ["O", 0.9949, 0.4256, 0.8279], ["Hf", 0.7291, 0.9736, 0.5446], ["O", 0.7282, 0.3822, 0.837], ["O", 0.4196, 0.0477, 0.7827], ["O", 0.7492, 0.8129, 0.8885], ["O", 0.6908, 0.1258, 0.8143], ["Al", 0.4197, 0.696, 0.7153], ["O", 0.1277, 0.6159, 0.4556], ["Al", 0.8011, 0.2287, 0.8344], ["O", 0.2154, 0.5902, 0.5946], ["Hf", 0.0174, 0.6004, 0.859], ["O", 0.4505, 0.4977, 0.4944], ["O", 0.98, 0.5201, 0.6521], ["O", 0.9488, 0.0036, 0.8912], ["O", 0.0425, 0.7993, 0.7324], ["O", 0.4249, 0.9692, 0.4773], ["O", 0.5496, 0.7636, 0.7312], ["Al", 0.0405, 0.4347, 0.6952], ["O", 0.9218, 0.5256, 0.9052], ["Al", 0.3128, 0.4787, 0.8992], ["O", 0.9919, 0.4512, 0.4936], ["O", 0.4229, 0.5261, 0.7222], ["Al", 0.5266, 0.3745, 0.5994], ["O", 0.1574, 0.9347, 0.5481], ["O", 0.9069, 0.8468, 0.6664], ["O", 0.5401, 0.7509, 0.9472], ["Hf", 0.351, 0.9173, 0.5327], ["O", 0.238, 0.4677, 0.5265], ["O", 0.717, 0.3675, 0.6777], ["Hf", 0.7093, 0.1702, 0.656], ["O", 0.4413, 0.5176, 0.5893], ["O", 0.8608, 0.2552, 0.6287], ["Al", 0.3605, 0.3679, 0.513], ["Al", 0.4795, 0.1417, 0.5724], ["O", 0.3011, 0.7178, 0.7541], ["O", 0.616, 0.1253, 0.4582], ["Hf", 0.8439, 0.4674, 0.7847], ["Hf", 0.8988, 0.9136, 0.7336], ["O", 0.1427, 0.2566, 0.6169], ["O", 0.4357, 0.3683, 0.8789], ["O", 0.0202, 0.0562, 0.6248], ["O", 0.6962, 0.5072, 0.9597], ["O", 0.2001, 0.5902, 0.8777], ["Hf", 0.0177, 0.9897, 0.83], ["O", 0.5215, 0.3349, 0.7809], ["O", 0.7586, 0.6122, 0.6523], ["O", 0.294, 0.4668, 0.9546], ["O", 0.1273, 0.1117, 0.4543], ["O", 0.3931, 0.542, 0.8053], ["Hf", 0.1443, 0.1155, 0.5741], ["Hf", 0.0731, 0.5305, 0.5495], ["O", 0.7266, 0.8432, 0.4959], ["O", 0.2112, 0.3312, 0.8864], ["O", 0.2882, 0.7519, 0.4946], ["O", 0.2087, 0.3455, 0.7834], ["O", 0.0132, 0.2717, 0.6989], ["Hf", 0.8946, 0.6672, 0.6855], ["Al", 0.8851, 0.8661, 0.9162], ["O", 0.9588, 0.1732, 0.8346], ["O", 0.9711, 0.7854, 0.8651], ["O", 0.7995, 0.7482, 0.7359], ["O", 0.255, 0.0842, 0.9556]]}, "definitions": "The barrier for holes is the channel's valence edge less the insulator's, and that for electrons is the insulator's conduction edge less the channel's. By our own rule, the glass's valence edge passes over one filled level for every 20 anions, which in oxides usually puts it 0.2 to 0.7 eV under the highest, and with nitrogen can put it further. Its conduction edge passes over up to as many empty levels that are spread over fewer than ten atoms.", "run_times": ["r²SCAN and HSE06 on the channel's crystal in our DFT code (8 atoms): 26 s on 16 vCPUs (Intel Xeon).", "melt, quench and vibrations of the glass with PET-MAD, 6 runs (112 atoms): 1,629 to 2,533 s each on 4 vCPUs (AMD EPYC).", "r²SCAN relaxation of the glass in our DFT code, 6 runs (112 atoms): 223 to 724 s each on 16 vCPUs (AMD EPYC, Intel Xeon).", "levels of the glass in our DFT code, once with HSE06 and twice with dielectric-dependent PBE0, 6 runs (112 atoms): 414 to 774 s each on 16 vCPUs (AMD EPYC, Intel Xeon).", "melt and quench of the insulator on the channel with PET-MAD, 10 runs (216 atoms): 553 to 1,271 s each on 16 vCPUs (AMD EPYC, Intel Xeon).", "r²SCAN relaxation of the stack in our DFT code, 10 runs (216 atoms): 105 to 468 s each on 16 vCPUs (AMD EPYC, Intel Xeon)."]}